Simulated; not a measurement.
{"guest": "H", "face": "IrAl(110)", "about": "H in place of Al, from the face inwards. That bears on whether it gathers at the face of a growing film of IrAl, or is buried in it. The face was cut from the crystal with a = 3.01 Å, with Al and Ir outermost.", "method": "Plane-wave PAW DFT in VASP 6.6.1, with its usual datasets at 450 eV. rev-vdW-DF2 made the structures, from the proposals of the learned potential PET-MAD. RPBE, BEEF-vdW and r²SCAN+rVV10 are single points on those, with all lengths scaled to each one's own lattice. The face is an ideal one, in a small cell with no other defect, and energies are electronic unless they say otherwise. The slab is Al24Ir24, 10.8 Å thick with its lowest 16 atoms held, in a cell of 0.51 nm² by 24.1 Å. Its k-mesh is 3×3 for structures and 5×5 for energies, which are extrapolated from a Gaussian smearing of 0.2 eV, and have a dipole correction. The slab's runs have no spin, and each state was tested for a magnet from one start in rev-vdW-DF2. Against rev-vdW-DF2's, lengths are +0.8% in RPBE, +0.5% in BEEF-vdW, -0.5% in r²SCAN+rVV10. The guest is counted from ½ H2, in the gas, and the atom that it replaces from solid Al, which needn't be in equilibrium with this compound.", "search": "One Al atom was replaced in each of 3 of its planes. At each site, PET-MAD relaxed 32 starts up to 1.5 Å off the site, and DFT the lowest one or two that stayed within 2.4 Å of it and left the other atoms on theirs. Any structure in which whole planes of the film had slid was set aside, even if lower, since these values are for the unfaulted film. The guest may be lower between the atoms, on top of the face, or where a neighbour has filled the site, none of which is sought here, and nor is any barrier.", "known_errors": ["Our check against measurements, mostly quoted ones, had only lone atoms in pure metals, with no halogen and only two on a lattice site. It added the interstitials' zero-point energies. For the deepest H's energy against the enthalpy of solution in the bulk, in 14 cases (H), rev-vdW-DF2 was off by a mean 0.11 eV (24% of their mean size), and by 21% in the changes between them, which met our mark. The first figure is 42% in RPBE, 52% in BEEF-vdW and 23% in r²SCAN+rVV10. For the face's state against the deepest, beside the enthalpy of segregation, in 15 cases (C, S, Si and H), rev-vdW-DF2 was off by a mean 0.29 eV (23% of their mean size), and by 56% in the changes between them, which missed our mark. The first figure is 25% in RPBE, 25% in BEEF-vdW and 30% in r²SCAN+rVV10. Those on a lattice site were off by 0.70 eV (50%) and 0.75 eV (79%), against measurements that we had marked beforehand as weak.", "In random samples, the differences between a case's states and tops moved by a mean 0.01 eV (1% of their mean size) and at most 0.10 eV, in 174 cases, with two more k-points each way in rev-vdW-DF2. Lone atoms' formation energies then moved by a mean 0.01 eV (1% of their mean size) and at most 0.14 eV, in 171 cases. The Bader charges' grid wasn't tested.", "Our DFT code, a second code with its own datasets, differed on the energies between states and tops by a mean 0.02 eV (1% of their mean size) and at most 0.14 eV, in 122 cases, and in r²SCAN+rVV10 by a mean 0.02 eV (1% of their mean size) and at most 0.15 eV, in 122 cases. It didn't repeat the formation energies.", "On lattice sites, a larger slab moved those differences in rev-vdW-DF2 by a mean 0.11 eV (13% of their mean size) and at most 0.53 eV, in 18 cases, and the formation energies by a mean 0.09 eV (5% of their mean size) and at most 0.59 eV, in 20 cases.", "Between the atoms, a larger slab moved those differences in rev-vdW-DF2 by a mean 0.08 eV (4% of their mean size) and at most 0.37 eV, in 9 cases, and the formation energies by a mean 0.05 eV (4% of their mean size) and at most 0.20 eV, in 9 cases.", "With three times the starts, on the same potential, 1 of 119 states and 1 of 15 tops were new or over 0.05 eV lower."], "sites": [{"site_under_the_outermost_atoms_Å": 0.0, "the_guest_lies": "at the side of the vacancy, whose own cost these energies include", "formation_energy_eV": {"rev-vdW-DF2": 2.76, "RPBE": 2.66, "BEEF-vdW": 2.7, "r²SCAN+rVV10": 2.89, "range": "0.23 eV, 8% of their mean size", "signs": "agree"}, "energy_over_that_at_4.4_Å_eV": {"rev-vdW-DF2": -0.04, "RPBE": -0.13, "BEEF-vdW": -0.21, "r²SCAN+rVV10": -0.04, "range": "0.17 eV, 162% of their mean size", "signs": "agree"}, "in_rev-vdW-DF2": {"move_off_the_site_Å": 1.59, "height_over_the_clean_face's_outermost_atoms_Å": 0.52, "nearest_neighbours_Å": {"Ir": [1.81, 1.81]}, "bader_charge_e": -0.13, "largest_move_of_a_film_atom_Å": 0.08, "it_and_its_neighbours_Å": "H 0.00 0.00 0.52; Ir -0.83 1.42 -0.23; Ir 1.62 -0.31 -0.23"}}, {"site_under_the_outermost_atoms_Å": 2.2, "the_guest_lies": "at the side of the vacancy, whose own cost these energies include", "formation_energy_eV": {"rev-vdW-DF2": 2.88, "RPBE": 2.87, "BEEF-vdW": 2.97, "r²SCAN+rVV10": 2.98, "range": "0.11 eV, 4% of their mean size", "signs": "agree"}, "energy_over_that_at_4.4_Å_eV": {"rev-vdW-DF2": 0.08, "RPBE": 0.08, "BEEF-vdW": 0.06, "r²SCAN+rVV10": 0.05, "range": "0.03 eV, of values near zero", "signs": "agree"}, "in_rev-vdW-DF2": {"move_off_the_site_Å": 0.92, "height_over_the_clean_face's_outermost_atoms_Å": -1.32, "nearest_neighbours_Å": {"Ir": [1.76, 1.76]}, "bader_charge_e": -0.05, "largest_move_of_a_film_atom_Å": 0.12, "it_and_its_neighbours_Å": "H 0.00 0.00 -1.32; Ir 1.20 -0.85 -0.37; Ir -1.20 0.85 -0.37"}}, {"site_under_the_outermost_atoms_Å": 4.4, "the_guest_lies": "at the side of the vacancy, whose own cost these energies include", "formation_energy_eV": {"rev-vdW-DF2": 2.8, "RPBE": 2.79, "BEEF-vdW": 2.91, "r²SCAN+rVV10": 2.93, "range": "0.14 eV, 5% of their mean size", "signs": "agree"}, "in_rev-vdW-DF2": {"move_off_the_site_Å": 1.03, "height_over_the_clean_face's_outermost_atoms_Å": -3.37, "nearest_neighbours_Å": {"Ir": [1.76, 1.76]}, "bader_charge_e": -0.05, "largest_move_of_a_film_atom_Å": 0.09, "it_and_its_neighbours_Å": "H 0.00 0.00 -3.37; Ir -1.23 0.86 -2.44; Ir 1.22 -0.87 -2.44"}}], "run_times": ["rev-vdW-DF2 single points on a crystal at several volumes in VASP, 2 runs (1 to 2 atoms): 364 to 395 s each on 16 vCPUs (AMD EPYC).", "RPBE single points on a crystal at several volumes in VASP, 2 runs (1 to 2 atoms): 19 to 24 s each on 16 vCPUs (AMD EPYC).", "BEEF-vdW single points on a crystal at several volumes in VASP, 2 runs (1 to 2 atoms): 347 to 438 s each on 16 vCPUs (AMD EPYC).", "r²SCAN+rVV10 single points on a crystal at several volumes in VASP, 2 runs (1 to 2 atoms): 100 to 107 s each on 16 vCPUs (AMD EPYC).", "a search with the learned potential PET-MAD, 4 runs (48 atoms): 28 to 53 s each on 16 vCPUs (AMD EPYC, Intel Xeon).", "rev-vdW-DF2 relaxation of a slab in VASP, with the learned potential PET-MAD choosing the steps, 7 runs (48 atoms): 224 to 588 s each on 16 vCPUs (AMD EPYC, Intel Xeon).", "rev-vdW-DF2 single point on a slab in VASP, with Bader's charges by critic2, 6 runs (48 atoms): 239 to 390 s each on 16 vCPUs (AMD EPYC, Intel Xeon).", "RPBE, BEEF-vdW and r²SCAN+rVV10 single points on a slab in VASP, 4 runs (48 atoms): 1,126 to 1,967 s each on 16 vCPUs (AMD EPYC, Intel Xeon).", "rev-vdW-DF2 test for spin in VASP, 4 runs (48 atoms): 578 to 764 s each on 16 vCPUs (AMD EPYC, Intel Xeon).", "rev-vdW-DF2 relaxation of a molecule, and its single points in four functionals, in VASP (2 atoms): 132 s on 16 vCPUs (AMD EPYC)."]}